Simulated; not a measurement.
{"formula": "MgFe2O4", "space_group": "Imma", "property": "a calculation that gave no result", "of": "the optical frequencies, with the atoms that move in each", "method": {"name": "lattice dynamics at Γ, starting from the crystal as relaxed in revTPSS", "program": "VASP 6.6.1", "in_general": "The harmonic frequencies at the zone centre of the primitive cell are calculated in the ground state's own method and magnetic order, for a metal or an insulator. They leave out the longitudinal shift, anharmonicity and the rest of the zone, so they can't show that a crystal is stable. Against 15 or more crystals' measurements, r²SCAN's and HSE06's highest frequency was typically 2 or 3% off, more if soft. Our DFT code gives the force constants, or VASP the forces on displaced atoms, from which our own scripts take them. The scripts impose the crystal's symmetry and the acoustic sum rule, and find the modes.", "caveats": ["The real crystal is a cubic spinel that is mostly inverse, with Mg and Fe mixed on the octahedral sites. This is an ordered model of the wholly inverse one, in Imma, whose a and b axes lie at 45° to the cube's."]}, "notes": ["Its times may leave out other runs that it had begun."], "structure": {"cell": {"a": 5.915, "b": 5.941, "c": 8.374}, "sites": [["Mg", "4a", 0, 0, 0], ["Fe", "4c", 0.25, 0.25, 0.25], ["Fe", "4e", 0, 0.25, 0.6205], ["O", "8h", 0, 0.0127, 0.2514], ["O", "8i", 0.2378, 0.25, 0.0111]], "relaxed_in": "revTPSS", "starting_structure": "a guess, made by putting its elements into the structure of NiFe2O4 from the Materials Project"}, "notes_on_the_results": {"notes": ["The electrons settled in another magnetic state."]}, "run_times": {"this_calculation": ["VASP, revTPSS forces in one displaced cell for Γ phonons (28 atoms, 150 k-points, spin-polarised): 69 min on 16 vCPUs (Intel Xeon)."]}}